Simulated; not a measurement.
{"formula": "Rb3Li2UBr9", "space_group": "P-3m1", "property": "electric field gradients and quadrupole couplings", "method": {"name": "r²SCAN+U (U = 1 eV on uranium)", "program": "dft", "known_error": "In our tests on 74 crystals, none a known magnet or with a U, 83 quadrupole couplings lay typically 10% from the measured ones, but small ones can be far off, and in four salts with nearly degenerate d orbitals Fe's Mössbauer splittings were mostly 1.6 to 3 times too large."}, "notes": ["The gradients are for atoms at rest. Vzz is the tensor's principal value of largest size. A coupling is the size of eQVzz/h, for the isotope's tabulated quadrupole moment Q (Stone, IAEA, INDC(NDS)-0833, 2021). A site's number counts its element's sites in the structure's order.", "Spin–orbit coupling is left out, which can move the gradients at and beside U. In our tests it moved some heavy elements' by next to nothing, and Bi's in Bi₂Se₃ by over half.", "The gradients are those of the magnetic state, whose order, uneven filling of the orbitals or slight distortion can give a site a gradient or an asymmetry that the structure's symmetry forbids. Where it makes a site's atoms differ, the largest is given. An NQR line leaves out the hyperfine field of that order, which would split it.", "The remaining notes are on the crystal's structure and ground state.", "The ground state's moments on uranium are the spins alone, without the orbital moments that spin–orbit coupling brings. The real moments on uranium, and their order, may be quite different, or they may vanish.", "In our tests on UO₂, CeO₂ and CeF₃, the gap in r²SCAN+U was about 1 to 3 eV too narrow (against the measured gaps in Chen and Kaltsoyannis, J. Phys. Chem. C 126, 11426, 2022; Lukens et al., Chemical Science, 2023; and Itoh et al., Journal of Luminescence, 2009).", "With spin–orbit coupling a gap in r²SCAN+U is usually too narrow, so it needn't be nearer the real one than the gap without.", "r²SCAN+U can choose the wrong magnetic order, or give one to a crystal that really has none."], "caution": "The crystal's structure or ground state is in some doubt; see the notes after the results.", "values": {"sites": {"Rb1": {"Vzz_1e21_V_per_m2": 2.0, "asymmetry": 0.0, "isotope": "87Rb", "quadrupole_coupling_size_MHz": 6.45, "highest_NQR_line_MHz": 3.22}, "Rb2": {"Vzz_1e21_V_per_m2": -0.69, "asymmetry": 0.0, "isotope": "87Rb", "quadrupole_coupling_size_MHz": 2.22, "highest_NQR_line_MHz": 1.11}, "Li": {"Vzz_1e21_V_per_m2": 0.092, "asymmetry": 0.0, "isotope": "7Li", "quadrupole_coupling_size_MHz": 0.089, "highest_NQR_line_MHz": 0.044}, "U": {"Vzz_1e21_V_per_m2": null}, "Br1": {"Vzz_1e21_V_per_m2": 5.94, "asymmetry": 0.26, "Vzz_axis": "towards a neighbouring Li", "isotope": "79Br", "quadrupole_coupling_size_MHz": 44.3, "highest_NQR_line_MHz": 22.4}, "Br2": {"Vzz_1e21_V_per_m2": 8.69, "asymmetry": 0.08, "Vzz_axis": "along its bonds to Li and U", "isotope": "79Br", "quadrupole_coupling_size_MHz": 64.8, "highest_NQR_line_MHz": 32.5}}}, "structure": {"cell": {"a": 7.743, "c": 9.768}, "sites": [["Rb", "1a", 0, 0, 0], ["Rb", "2d", "1/3", "2/3", 0.2816], ["Li", "2d", "1/3", "2/3", 0.8864], ["U", "1b", 0, 0, 0.5], ["Br", "3e", 0.5, 0, 0], ["Br", "6i", 0.1679, 0.8321, 0.6667]], "relaxed_in": "r²SCAN+U (U = 1 eV on uranium)", "starting_structure": "a calculated one from the Alexandria database"}, "ground_state": {"method": "r²SCAN+U", "program": "dft", "energy_above_hull_meV_per_atom": 31, "magnetic_order": "ferromagnetic", "kind_of_order_is_decided_in_this_method": false}, "notes_on_the_results": {"notes": ["In 10²¹ V/m², Vzz comes out as +4.97 (asymmetry 0.00) at U. That isn't given as a value, since the f shell may be partly filled, and this calculation can't be relied on for which of its orbitals are filled.", "By Löwdin's projections, Br1's p orbital along the axis of Vzz holds 1.90 electrons, and the two across it 1.95 each on average; Br2's p orbital along the axis of Vzz holds 1.72 electrons, and the two across it 1.85 each on average. These counts move charge from anions to cations, so they compare only between sites with like neighbours, and to about 0.03 electron. In our tests an imbalance of under 0.2 electron followed the gradient poorly.", "The remaining notes are on the crystal's structure and ground state.", "The magnetic order is undecided, since the lowest states are too close to rank with confidence. The spins lie 7.7 Å or more apart and hardly couple, so they would be paramagnetic at all but the lowest temperatures.", "The gap depends on the order: in r²SCAN+U and on the same k-points, another state, with opposed spins and no net moment, has a gap that is 0.10 eV wider.", "The electrons with a U may settle in several states, and this is the lowest that a search found in this cell."]}, "run_times": {"this_property": ["r²SCAN+U single point with electric field gradients (15 atoms, 144 k-points, spin-polarised): 30 s on 16 vCPUs (Intel Xeon).", "r²SCAN+U single point (15 atoms, 144 k-points, spin-polarised): 51 s on 16 vCPUs (Intel Xeon).", "Together these used 22 vCPU-minutes."]}}